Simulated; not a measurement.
{"formula": "Rb3P6N11", "space_group": "P4_132", "property": "Bader charges", "method": {"name": "r²SCAN, with Bader's analysis of the density", "program": "our DFT code", "known_error": "In our tests on over 100 crystals, our DFT code's and VASP's mean charges of an element differed by 0.01 e in the median, and by about 0.3 e at most, in perchlorates, where our DFT code's match a calculation with all the electrons."}, "notes": ["A Bader charge is not an oxidation state: in a salt it's usually smaller, and in an alloy it also counts how the atoms share the space.", "Our own script averages the atoms' charges, and gives any maximum of the density on a bond between two like atoms of a non-metal or metalloid to those atoms.", "The remaining notes are on the crystal's structure and ground state.", "The gap in r²SCAN is typically 20 to 30% too narrow, by our tests."], "structure": {"cell": {"a": 10.525}, "sites": [["Rb", "4a", 0.375, 0.375, 0.375], ["Rb", "8c", 0.7619, 0.7619, 0.7619], ["P", "24e", 0.0405, 0.8206, 0.5475], ["N", "8c", 0.1994, 0.1994, 0.1994], ["N", "12d", 0.125, 0.1914, 0.4414], ["N", "24e", 0.0109, 0.3466, 0.2767]], "relaxed_in": "r²SCAN", "starting_structure": "a calculated one from the Materials Project"}, "values": {"mean_charges_e": {"Rb": 0.86, "P": 3.63, "N": -2.22}, "mean_basin_volumes_Å3": {"Rb": 27.7, "P": 3.4, "N": 17.0}}, "ground_state": {"method": "r²SCAN", "program": "our DFT code", "energy_above_hull_meV_per_atom": 0, "magnetic_order": "none"}, "run_times": {"this_property": ["Our DFT code, r²SCAN single point with Bader charges (80 atoms, 32 k-points): 53 s on 16 vCPUs (AMD EPYC)."]}}